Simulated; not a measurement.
{"series": "A molecule parts over two of the surface's atoms (the etchant: HF; the surface: fluorinated anatase TiO₂(001), with 4.7 terminal F per nm²; the site: 1; the cation's halogens: F; the atoms to which its halves are drawn: Ti and O)", "what_changes": "the proton's relay", "about": "These values are gathered from the members' own records, and the series may have further members that aren't given here. A pair of members is compared in the methods that have both. The methods disagree on it if two put it in opposite orders, each by more than any stated margin, and it's otherwise too close to tell if one is within that margin. Signs are counted likewise. A percentage is null where the mean size is within the margin. Agreement between methods doesn't show that they're right.", "quantities": [{"quantity": "the barrier from the lowest earlier minimum on the surface to the saddle, in eV", "methods_and_checks": ["Plane-wave PAW DFT on slabs in the DFT code, with no zero-point terms. A learned potential proposed the structures, r²SCAN+rVV10 converged them, and any other method is a single point on those. This sort of step hasn't been checked against measurements. Where 17 saddles from the same search were set against experiments, mostly for small molecules on silicon and metals, r²SCAN+rVV10's energy from the gas was off by 0.38 eV on average (70% of their mean size), and too low in 16. RPBE has no dispersion term, so can put a state that dispersion binds, as it does a large adsorbed molecule, far too high. The methods' agreement is therefore also counted without it."], "members": [{"member": "HF", "note": "Its own record lists a doubt. Its path starts after some of the surface's atoms have changed their bonds, whose barrier wasn't calculated.", "r²SCAN+rVV10": 0.49, "HSE06-D3(BJ)": 0.48, "rev-vdW-DF2": 0.48, "RPBE": 0.48, "ωB97M-V": 0.43}, {"member": "H₂O", "note": "Its own record lists a doubt. Its path starts with one bond already parted, for which no saddle was located. Its path starts after some of the surface's atoms have changed their bonds, whose barrier wasn't calculated.", "r²SCAN+rVV10": 0.03, "HSE06-D3(BJ)": 0.06, "rev-vdW-DF2": 0.04, "RPBE": 0.11, "ωB97M-V": 0.03}, {"member": "none", "note": "Its own record lists a doubt. Its path starts after some of the surface's atoms have changed their bonds, whose barrier wasn't calculated.", "r²SCAN+rVV10": 0.36, "HSE06-D3(BJ)": 0.29, "rev-vdW-DF2": 0.31, "RPBE": 0.16, "ωB97M-V": 0.39}], "agreement": {"margin": 0.03, "all methods but RPBE": {"on_each_member's_sign": {"agree": 2, "disagree": 0, "too_close_to_tell": 1}, "on_each_pair's_order": {"agree": 3, "disagree": 0}}, "all methods": {"on_each_member's_sign": {"agree": 2, "disagree": 0, "too_close_to_tell": 1}, "on_each_pair's_order": {"agree": 3, "disagree": 0}}, "HSE06-D3(BJ) against r²SCAN+rVV10": {"on_each_member's_sign": {"agree": 2, "disagree": 0, "too_close_to_tell": 1}, "on_each_pair's_order": {"agree": 3, "disagree": 0}, "mean_difference": -0.0167, "mean_absolute_difference_as_percent_of_the_mean_size": 12.5, "mean_absolute_difference_in_changes_between_members_as_percent_of_their_mean_size": 21.7}, "rev-vdW-DF2 against r²SCAN+rVV10": {"on_each_member's_sign": {"agree": 2, "disagree": 0, "too_close_to_tell": 1}, "on_each_pair's_order": {"agree": 3, "disagree": 0}, "mean_difference": -0.0167, "mean_absolute_difference_as_percent_of_the_mean_size": 8.0, "mean_absolute_difference_in_changes_between_members_as_percent_of_their_mean_size": 13.0}, "ωB97M-V against r²SCAN+rVV10": {"on_each_member's_sign": {"agree": 2, "disagree": 0, "too_close_to_tell": 1}, "on_each_pair's_order": {"agree": 3, "disagree": 0}, "mean_difference": -0.01, "mean_absolute_difference_as_percent_of_the_mean_size": 10.2, "mean_absolute_difference_in_changes_between_members_as_percent_of_their_mean_size": 19.6}, "RPBE against r²SCAN+rVV10": {"on_each_member's_sign": {"agree": 2, "disagree": 0, "too_close_to_tell": 1}, "on_each_pair's_order": {"agree": 3, "disagree": 0}, "mean_difference": -0.0433, "mean_absolute_difference_as_percent_of_the_mean_size": 33.0, "mean_absolute_difference_in_changes_between_members_as_percent_of_their_mean_size": 60.9}}}, {"quantity": "the largest rise on the whole way from the reactants to the products, any desorption included, in eV", "methods_and_checks": ["Plane-wave PAW DFT on slabs in the DFT code, with no zero-point terms. A learned potential proposed the structures, r²SCAN+rVV10 converged them, and any other method is a single point on those. This sort of step hasn't been checked against measurements. Where 17 saddles from the same search were set against experiments, mostly for small molecules on silicon and metals, r²SCAN+rVV10's energy from the gas was off by 0.38 eV on average (70% of their mean size), and too low in 16. RPBE has no dispersion term, so can put a state that dispersion binds, as it does a large adsorbed molecule, far too high. The methods' agreement is therefore also counted without it."], "members": [{"member": "HF", "note": "Its own record lists a doubt. Its path starts after some of the surface's atoms have changed their bonds, whose barrier wasn't calculated. It includes the relay's own desorption.", "r²SCAN+rVV10": 0.73, "HSE06-D3(BJ)": 0.64, "rev-vdW-DF2": 0.55, "RPBE": 0.48, "ωB97M-V": 0.68}, {"member": "H₂O", "note": "Its own record lists a doubt. Its path starts with one bond already parted, for which no saddle was located. Its path starts after some of the surface's atoms have changed their bonds, whose barrier wasn't calculated. It includes the relay's own desorption.", "r²SCAN+rVV10": 0.76, "HSE06-D3(BJ)": 0.7, "rev-vdW-DF2": 0.68, "RPBE": 0.31, "ωB97M-V": 0.68}, {"member": "none", "note": "Its own record lists a doubt. Its path starts after some of the surface's atoms have changed their bonds, whose barrier wasn't calculated.", "r²SCAN+rVV10": 0.36, "HSE06-D3(BJ)": 0.29, "rev-vdW-DF2": 0.31, "RPBE": 0.36, "ωB97M-V": 0.39}], "agreement": {"margin": 0.03, "all methods but RPBE": {"on_each_member's_sign": {"agree": 3, "disagree": 0}, "on_each_pair's_order": {"agree": 2, "disagree": 0, "too_close_to_tell": 1}}, "all methods": {"on_each_member's_sign": {"agree": 3, "disagree": 0}, "on_each_pair's_order": {"agree": 1, "disagree": 2}}, "HSE06-D3(BJ) against r²SCAN+rVV10": {"on_each_member's_sign": {"agree": 3, "disagree": 0}, "on_each_pair's_order": {"agree": 2, "disagree": 0, "too_close_to_tell": 1}, "mean_difference": -0.0733, "mean_absolute_difference_as_percent_of_the_mean_size": 11.9, "mean_absolute_difference_in_changes_between_members_as_percent_of_their_mean_size": 7.5}, "rev-vdW-DF2 against r²SCAN+rVV10": {"on_each_member's_sign": {"agree": 3, "disagree": 0}, "on_each_pair's_order": {"agree": 2, "disagree": 0, "too_close_to_tell": 1}, "mean_difference": -0.103, "mean_absolute_difference_as_percent_of_the_mean_size": 16.8, "mean_absolute_difference_in_changes_between_members_as_percent_of_their_mean_size": 32.5}, "ωB97M-V against r²SCAN+rVV10": {"on_each_member's_sign": {"agree": 3, "disagree": 0}, "on_each_pair's_order": {"agree": 2, "disagree": 0, "too_close_to_tell": 1}, "mean_difference": -0.0333, "mean_absolute_difference_as_percent_of_the_mean_size": 8.6, "mean_absolute_difference_in_changes_between_members_as_percent_of_their_mean_size": 27.5}, "RPBE against r²SCAN+rVV10": {"on_each_member's_sign": {"agree": 3, "disagree": 0}, "on_each_pair's_order": {"agree": 1, "disagree": 1, "too_close_to_tell": 1}, "mean_difference": -0.233, "mean_absolute_difference_as_percent_of_the_mean_size": 37.8, "mean_absolute_difference_in_changes_between_members_as_percent_of_their_mean_size": 112.5}}}, {"quantity": "the saddle's energy from the gas, in eV", "methods_and_checks": ["Plane-wave PAW DFT on slabs in the DFT code, with no zero-point terms. A learned potential proposed the structures, r²SCAN+rVV10 converged them, and any other method is a single point on those. This sort of step hasn't been checked against measurements. Where 17 saddles from the same search were set against experiments, mostly for small molecules on silicon and metals, r²SCAN+rVV10's energy from the gas was off by 0.38 eV on average (70% of their mean size), and too low in 16. RPBE has no dispersion term, so can put a state that dispersion binds, as it does a large adsorbed molecule, far too high. The methods' agreement is therefore also counted without it."], "members": [{"member": "HF", "note": "Its own record lists a doubt. Its path starts after some of the surface's atoms have changed their bonds, whose barrier wasn't calculated.", "r²SCAN+rVV10": -0.93, "HSE06-D3(BJ)": -0.62, "rev-vdW-DF2": -0.67, "RPBE": 0.13, "ωB97M-V": -0.81}, {"member": "H₂O", "note": "Its own record lists a doubt. Its path starts with one bond already parted, for which no saddle was located. Its path starts after some of the surface's atoms have changed their bonds, whose barrier wasn't calculated.", "r²SCAN+rVV10": -1.44, "HSE06-D3(BJ)": -1.05, "rev-vdW-DF2": -1.16, "RPBE": -0.11, "ωB97M-V": -1.21}, {"member": "none", "note": "Its own record lists a doubt. Its path starts after some of the surface's atoms have changed their bonds, whose barrier wasn't calculated.", "r²SCAN+rVV10": -0.3, "HSE06-D3(BJ)": -0.06, "rev-vdW-DF2": -0.15, "RPBE": 0.36, "ωB97M-V": -0.15}], "agreement": {"margin": 0.03, "all methods but RPBE": {"on_each_member's_sign": {"agree": 3, "disagree": 0}, "on_each_pair's_order": {"agree": 3, "disagree": 0}}, "all methods": {"on_each_member's_sign": {"agree": 1, "disagree": 2}, "on_each_pair's_order": {"agree": 3, "disagree": 0}}, "HSE06-D3(BJ) against r²SCAN+rVV10": {"on_each_member's_sign": {"agree": 3, "disagree": 0}, "on_each_pair's_order": {"agree": 3, "disagree": 0}, "mean_difference": 0.313, "mean_absolute_difference_as_percent_of_the_mean_size": 35.2, "mean_absolute_difference_in_changes_between_members_as_percent_of_their_mean_size": 13.2}, "rev-vdW-DF2 against r²SCAN+rVV10": {"on_each_member's_sign": {"agree": 3, "disagree": 0}, "on_each_pair's_order": {"agree": 3, "disagree": 0}, "mean_difference": 0.23, "mean_absolute_difference_as_percent_of_the_mean_size": 25.8, "mean_absolute_difference_in_changes_between_members_as_percent_of_their_mean_size": 11.4}, "ωB97M-V against r²SCAN+rVV10": {"on_each_member's_sign": {"agree": 3, "disagree": 0}, "on_each_pair's_order": {"agree": 3, "disagree": 0}, "mean_difference": 0.167, "mean_absolute_difference_as_percent_of_the_mean_size": 18.7, "mean_absolute_difference_in_changes_between_members_as_percent_of_their_mean_size": 9.6}, "RPBE against r²SCAN+rVV10": {"on_each_member's_sign": {"agree": 1, "disagree": 2}, "on_each_pair's_order": {"agree": 3, "disagree": 0}, "mean_difference": 1.02, "mean_absolute_difference_as_percent_of_the_mean_size": 114.2, "mean_absolute_difference_in_changes_between_members_as_percent_of_their_mean_size": 58.8}}}, {"quantity": "the adsorption energy, in eV", "methods_and_checks": ["Plane-wave PAW DFT on slabs in the DFT code, with no zero-point terms. A learned potential proposed the structures, r²SCAN+rVV10 converged them, and any other method is a single point on those. This sort of step hasn't been checked against measurements. Where 17 saddles from the same search were set against experiments, mostly for small molecules on silicon and metals, r²SCAN+rVV10's energy from the gas was off by 0.38 eV on average (70% of their mean size), and too low in 16. RPBE has no dispersion term, so can put a state that dispersion binds, as it does a large adsorbed molecule, far too high. The methods' agreement is therefore also counted without it."], "members": [{"member": "HF", "note": "Its own record lists a doubt. Its path starts after some of the surface's atoms have changed their bonds, whose barrier wasn't calculated.", "HSE06-D3(BJ)": -1.11, "rev-vdW-DF2": -1.15, "RPBE": -0.31, "ωB97M-V": -1.2}, {"member": "none", "note": "Its own record lists a doubt. Its path starts after some of the surface's atoms have changed their bonds, whose barrier wasn't calculated.", "r²SCAN+rVV10": -0.66, "HSE06-D3(BJ)": -0.35, "rev-vdW-DF2": -0.46, "RPBE": 0.2, "ωB97M-V": -0.54}]}, {"quantity": "the reaction energy, in eV", "methods_and_checks": ["Plane-wave PAW DFT on slabs in the DFT code, with no zero-point terms. A learned potential proposed the structures, r²SCAN+rVV10 converged them, and any other method is a single point on those. This sort of step hasn't been checked against measurements. Where 17 saddles from the same search were set against experiments, mostly for small molecules on silicon and metals, r²SCAN+rVV10's energy from the gas was off by 0.38 eV on average (70% of their mean size), and too low in 16. RPBE has no dispersion term, so can put a state that dispersion binds, as it does a large adsorbed molecule, far too high. The methods' agreement is therefore also counted without it. A relay comes back unchanged, so it can't change this energy. Any differences here only show which forms of the surface and the product each case's search found."], "members": [{"member": "HF", "note": "Its own record lists a doubt. Its path starts after some of the surface's atoms have changed their bonds, whose barrier wasn't calculated.", "r²SCAN+rVV10": -1.06, "HSE06-D3(BJ)": -0.79, "rev-vdW-DF2": -0.82, "RPBE": -0.31, "ωB97M-V": -1.0}, {"member": "H₂O", "note": "Its own record lists a doubt. Its path starts after some of the surface's atoms have changed their bonds, whose barrier wasn't calculated.", "r²SCAN+rVV10": -1.06, "HSE06-D3(BJ)": -0.8, "rev-vdW-DF2": -0.82, "RPBE": -0.31, "ωB97M-V": -1.0}, {"member": "none", "note": "Its own record lists a doubt. Its path starts after some of the surface's atoms have changed their bonds, whose barrier wasn't calculated. Its path ends as *TiF–F + H (on 1 O).", "r²SCAN+rVV10": -1.06, "HSE06-D3(BJ)": -0.8, "rev-vdW-DF2": -0.82, "RPBE": -0.31, "ωB97M-V": -1.0}], "agreement": {"margin": 0.03, "all methods but RPBE": {"on_each_member's_sign": {"agree": 3, "disagree": 0}, "on_each_pair's_order": {"agree": 0, "disagree": 0, "too_close_to_tell": 3}}, "all methods": {"on_each_member's_sign": {"agree": 3, "disagree": 0}, "on_each_pair's_order": {"agree": 0, "disagree": 0, "too_close_to_tell": 3}}, "HSE06-D3(BJ) against r²SCAN+rVV10": {"on_each_member's_sign": {"agree": 3, "disagree": 0}, "on_each_pair's_order": {"agree": 0, "disagree": 0, "too_close_to_tell": 3}, "mean_difference": 0.263, "mean_absolute_difference_as_percent_of_the_mean_size": 24.8, "mean_absolute_difference_in_changes_between_members_as_percent_of_their_mean_size": null}, "rev-vdW-DF2 against r²SCAN+rVV10": {"on_each_member's_sign": {"agree": 3, "disagree": 0}, "on_each_pair's_order": {"agree": 0, "disagree": 0, "too_close_to_tell": 3}, "mean_difference": 0.24, "mean_absolute_difference_as_percent_of_the_mean_size": 22.6, "mean_absolute_difference_in_changes_between_members_as_percent_of_their_mean_size": null}, "ωB97M-V against r²SCAN+rVV10": {"on_each_member's_sign": {"agree": 3, "disagree": 0}, "on_each_pair's_order": {"agree": 0, "disagree": 0, "too_close_to_tell": 3}, "mean_difference": 0.06, "mean_absolute_difference_as_percent_of_the_mean_size": 5.7, "mean_absolute_difference_in_changes_between_members_as_percent_of_their_mean_size": null}, "RPBE against r²SCAN+rVV10": {"on_each_member's_sign": {"agree": 3, "disagree": 0}, "on_each_pair's_order": {"agree": 0, "disagree": 0, "too_close_to_tell": 3}, "mean_difference": 0.75, "mean_absolute_difference_as_percent_of_the_mean_size": 70.8, "mean_absolute_difference_in_changes_between_members_as_percent_of_their_mean_size": null}}}]}